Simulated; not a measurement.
{"formula": "Rb2PtI6", "space_group": "Fm-3m", "property": "band gap under pressure", "method": {"name": "r²SCAN+rVV10, from cells of slightly less and more volume with the shape and atoms relaxed, at 0 K", "program": "dft", "known_error": "In our tests of r²SCAN on nine mostly stiff crystals without moments, the gap's dE/d ln V was on average 1.0 eV from the measured one and its dE/dP 7 meV per GPa, though a soft crystal's error per GPa can be many times that."}, "notes": ["The slopes leave out spin–orbit coupling, which can change them."], "caution": "The crystal's structure or ground state is in some doubt; see the notes after the results.", "values": {"gap_slope_with_pressure_meV_per_GPa": -170, "gap_slope_with_log_volume_eV": 2.75, "least_direct_gap_slope_with_log_volume_eV": 2.64, "hydrostatic_bulk_modulus_GPa": 16.2}, "structure": {"cell": {"a": 11.178}, "sites": [["Rb", "8c", 0.25, 0.25, 0.25], ["Pt", "4a", 0, 0, 0], ["I", "24e", 0.2403, 0, 0]], "relaxed_in": "r²SCAN+rVV10", "starting_structure": "a measured one from the Crystallography Open Database"}, "ground_state": {"method": "r²SCAN+rVV10", "program": "dft", "energy_above_hull_meV_per_atom": 0, "band_gap_eV": 0.45, "band_gap_with_spin_orbit_eV": 0.37, "magnetic_order": "none"}, "notes_on_the_results": {"notes": ["With 2% less and more volume (steps of 0.02 in ln V), and the shape and atoms relaxed, the pressure changes by +0.34 and −0.30 GPa, which is a bulk modulus of 16.2 GPa.", "The r²SCAN+rVV10 gap changes by −56 meV when squeezed and by +54 meV when stretched, so dE/d ln V is 2.75 eV and dE/dP is −170.0 meV per GPa.", "The least direct gap changes by −54 meV when squeezed and by +52 meV when stretched, so its dE/d ln V is 2.64 eV and its dE/dP is −163.6 meV per GPa.", "The remaining notes are on the crystal's structure and ground state.", "An estimate puts this formula's other structure higher. It rests on a stored DFT result in the DFT code's r²SCAN, shifted by a fit to the scale of the DFT code's r²SCAN+rVV10. Only the shift depends on a structure that a learned potential relaxed.", "In r²SCAN+rVV10, a gap as narrow as this crystal's is often half the real one, or less."]}, "run_times": {"this_property": ["r²SCAN+rVV10 relaxation in a fixed cell, 3 runs (9 atoms, 5×5×5 k-mesh): from 8 s (1 step) to 10 s (3 steps) on 16 vCPUs (AMD EPYC), summing to 26 s.", "r²SCAN+rVV10 single point with band energies, 3 runs (9 atoms, 4×4×4 k-mesh, bands at 9 k-points): 12 to 13 s each on 4 vCPUs (AMD EPYC), summing to 38 s.", "Together these used 9.5 vCPU-minutes."]}}